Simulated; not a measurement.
{"material": "amorphous Sn₆₆Al₂₈In₆ oxide", "family": "amorphous oxide semiconductors", "design": {"base": "Sn", "second": "Al", "second_percent": 28, "third": "In", "third_percent": 6, "fourth": null, "fourth_percent": 0}, "nominal_atomic_percent": {"Al": 9.89, "In": 2.12, "O": 64.66, "Sn": 23.32}, "method": "One cell of this glass, which learned potentials quenched from the melt and DFT then relaxed. One cell's values scatter about the glass's. Springs kept the hot anions from pairing. So fast a quench leaves more disorder than a real glass has, and the composition may really crystallise or unmix. VASP then calculated the cells in r²SCAN+rVV10 at one k-point, without spin. A cell counts as relaxed if no force is over 0.15 eV/Å. A learned potential proposes how the ions follow a strain or a field, and directions in which it slides are pinned. That can leave one cell's modulus a fifth too high. The moduli are Voigt's averages, an upper bound. Neighbours are counted within 1.32 times the cation's usual distance to its three nearest anions, and their means are over the cations. The mean bond length averages each kind of bond's median. The formation energy is from the elements' crystals and molecules, whose runs had their own cutoff and k-meshes, with no correction. The electrons' responses are plain r²SCAN's. ε∞ is from our DFT code, by perturbation theory on a 3×3×3 mesh, with the cells as VASP had relaxed them. The ions' part of κ is VASP's, with Born charges from a finite field at one k-point. The spectrum is VASP's, of independent electrons on a 3×3×3 mesh, with the empty bands raised by HSE06's shift. Tauc's line is fitted where α is 30,000 to 200,000 per cm, and no gap is given where it ends well below the cells' lowest transitions. The index is at 633 nm, from our DFT code's ε∞, with that spectrum's dispersion.", "check_against_measurements": {"summary": "Against measurements on dense films and bulk glasses of oxides and oxynitrides, this method's mean error, and its root-mean-square error in a change, were: density 1% low and 5% (45 cases); Young's modulus 18% low and 21% (29 cases); index 1% high and 3% (34 cases); dielectric constant κ 3% low and 37% (76 cases); Tauc gap 13% low and 23% (31 cases, and 1 with no value). Over amorphous materials of all sorts, they were 1% high and 2% for 50 bond lengths, and 1% high and 13% for 53 coordination numbers. No formation energy or thermal conductivity was compared. Those cases had ε∞ from VASP's finite field at one k-point, so the index and κ with our DFT code's ε∞ haven't been compared with measurements.", "properties": {"density": {"bar": "met", "least_change_taken_as_resolved": "12%"}, "Young's modulus": {"bar": "missed, with an error in a change of 21% (23% among films), against a bar of 11% and 64% for predicting no change", "least_change_taken_as_resolved": "26%"}, "refractive index": {"bar": "missed, with an error in a change of 4.1% among films, against a bar of 3.5% and 19% for predicting no change", "least_change_taken_as_resolved": "7%"}, "dielectric constant κ": {"bar": "missed, with an error in a change of 37% (45% among films), against a bar of 15% and 90% for predicting no change", "least_change_taken_as_resolved": "57%"}, "mean bond length": {"bar": "missed, with an error in a change of 2.7% among films, against a bar of 2% and 22% for predicting no change", "least_change_taken_as_resolved": "4%"}, "mean coordination number": {"bar": "missed, with an error in a change of 13% (15% among films), against a bar of 10% and 69% for predicting no change", "least_change_taken_as_resolved": "17%"}}}, "atoms_in_the_cell": {"Al": 10, "In": 2, "O": 66, "Sn": 24}, "density_g_per_cm3": 5.686, "youngs_modulus_gpa": 115.472, "mean_coordination": 5.444, "mean_bond_length_angstrom": 2.007, "formation_energy_ev_per_atom": -2.081, "static_dielectric_constant": 12.46, "refractive_index": 2.001, "tauc_gap_ev": 2.633, "bulk_modulus_gpa": 108.296, "shear_modulus_gpa": 43.663, "electronic_dielectric_constant": 3.848, "hse06_gap_between_levels_at_gamma_ev": 2.418, "failures": [], "structure_from_the_learned_potential": {"cubic_cell_side_angstrom": 10.891, "positions_angstrom": {"Al": [[8.897, 7.314, 8.224], [8.337, 7.302, 2.538], [0.545, 1.897, 8.529], [2.655, 9.504, 5.166], [2.04, 3.718, 5.89], [8.409, 2.602, 1.89], [10.655, 0.035, 5.892], [0.503, 6.85, 0.655], [6.381, 6.598, 0.672], [7.306, 5.074, 8.781]], "In": [[8.362, 2.278, 4.91], [0.21, 5.021, 3.468]], "O": [[10.567, 0.99, 9.952], [2.916, 0.593, 3.028], [8.661, 7.251, 6.432], [6.478, 4.986, 5.075], [3.08, 10.122, 0.5], [4.647, 6.049, 3.387], [1.2, 10.52, 4.927], [7.317, 7.402, 4.159], [10.325, 1.492, 4.953], [4.931, 4.147, 1.543], [9.195, 10.054, 6.096], [9.749, 2.666, 8.256], [0.258, 2.99, 2.726], [6.585, 1.92, 6.01], [6.68, 10.342, 4.62], [8.57, 9.194, 3.018], [5.898, 5.12, 7.65], [7.17, 2.343, 0.645], [10.49, 8.255, 7.998], [4.658, 7.013, 0.736], [8.438, 1.197, 2.987], [0.144, 5.264, 1.358], [9.147, 5.48, 8.436], [2.168, 8.097, 6.256], [2.554, 4.646, 0.543], [8.879, 4.102, 5.996], [5.431, 1.119, 2.9], [6.512, 5.284, 10.407], [8.295, 10.622, 0.788], [5.767, 10.224, 1.082], [2.092, 1.053, 9.106], [4.02, 3.742, 9.215], [2.306, 9.075, 9.123], [1.205, 2.942, 7.234], [0.132, 0.295, 7.579], [9.463, 6.241, 3.656], [7.363, 8.024, 0.834], [5.213, 0.426, 8.344], [5.328, 8.684, 9.563], [3.938, 2.425, 6.718], [7.198, 5.91, 2.072], [2.001, 1.806, 0.909], [3.23, 8.451, 3.933], [3.394, 4.922, 5.948], [9.989, 7.626, 1.47], [1.333, 5.547, 7.679], [2.15, 7.471, 1.075], [4.884, 3.296, 4.313], [4.633, 1.71, 10.657], [6.628, 9.186, 7.036], [0.933, 3.508, 9.665], [3.556, 6.703, 8.957], [3.998, 10.762, 5.609], [8.574, 8.717, 9.382], [2.116, 5.824, 3.493], [2.223, 2.457, 4.64], [0.364, 0.009, 1.989], [7.109, 3.266, 9.091], [0.541, 4.615, 5.454], [4.872, 7.42, 6.103], [0.945, 6.55, 9.876], [0.079, 9.473, 10.619], [7.188, 6.893, 8.644], [7.883, 3.632, 3.239], [9.592, 2.914, 0.583], [8.055, 0.284, 9.136]], "Sn": [[3.326, 5.946, 1.873], [1.474, 7.594, 8.086], [4.022, 1.536, 4.441], [2.342, 4.988, 9.419], [3.851, 1.772, 8.685], [3.408, 6.74, 4.927], [9.859, 9.605, 1.477], [5.408, 7.335, 7.935], [8.247, 5.81, 5.15], [8.59, 2.101, 9.852], [0.962, 1.256, 3.519], [9.899, 10.107, 8.845], [3.479, 8.277, 10.52], [10.476, 4.338, 7.308], [7.834, 8.861, 5.396], [5.867, 0.064, 6.533], [5.667, 3.467, 10.687], [1.36, 0.154, 10.861], [0.738, 3.418, 0.77], [4.165, 0.646, 1.389], [5.215, 3.926, 6.257], [7.07, 10.683, 2.624], [6.051, 4.585, 3.136], [7.023, 9.572, 10.391]]}}, "structure_relaxed_by_dft": {"cubic_cell_side_angstrom": 10.875, "positions_angstrom": {"Al": [[8.881, 7.306, 8.216], [8.319, 7.3, 2.526], [0.551, 1.889, 8.514], [2.648, 9.485, 5.154], [2.032, 3.723, 5.878], [8.41, 2.61, 1.891], [10.638, 0.039, 5.889], [0.498, 6.85, 0.653], [6.378, 6.59, 0.668], [7.301, 5.065, 8.769]], "In": [[8.352, 2.27, 4.912], [0.204, 5.021, 3.462]], "O": [[10.551, 0.987, 9.94], [2.908, 0.584, 3.033], [8.647, 7.244, 6.422], [6.465, 4.988, 5.077], [3.077, 10.106, 0.503], [4.653, 6.048, 3.381], [1.191, 10.497, 4.922], [7.294, 7.395, 4.145], [10.313, 1.498, 4.953], [4.916, 4.129, 1.543], [9.164, 10.057, 6.097], [9.737, 2.657, 8.242], [0.248, 2.98, 2.719], [6.576, 1.915, 6.012], [6.659, 10.333, 4.607], [8.558, 9.195, 3.023], [5.887, 5.117, 7.645], [7.163, 2.342, 0.653], [10.471, 8.243, 7.978], [4.656, 6.997, 0.734], [8.432, 1.2, 2.986], [0.143, 5.261, 1.352], [9.132, 5.472, 8.427], [2.168, 8.082, 6.247], [2.555, 4.637, 0.536], [8.856, 4.095, 5.994], [5.423, 1.139, 2.892], [6.511, 5.27, 10.398], [8.286, 10.622, 0.776], [5.75, 10.214, 1.082], [2.092, 1.044, 9.098], [4.019, 3.733, 9.195], [2.3, 9.063, 9.111], [1.208, 2.93, 7.218], [0.139, 0.289, 7.572], [9.452, 6.249, 3.65], [7.351, 8.023, 0.841], [5.206, 0.406, 8.334], [5.311, 8.678, 9.551], [3.933, 2.411, 6.709], [7.191, 5.896, 2.067], [2.015, 1.803, 0.908], [3.233, 8.441, 3.915], [3.395, 4.911, 5.943], [9.973, 7.62, 1.473], [1.328, 5.531, 7.661], [2.148, 7.459, 1.074], [4.884, 3.291, 4.306], [4.64, 1.695, 10.634], [6.622, 9.162, 7.027], [0.933, 3.496, 9.646], [3.556, 6.687, 8.946], [3.987, 10.736, 5.602], [8.562, 8.699, 9.382], [2.12, 5.8, 3.491], [2.224, 2.469, 4.624], [0.363, 0.012, 1.99], [7.095, 3.255, 9.069], [0.528, 4.612, 5.446], [4.872, 7.417, 6.093], [0.941, 6.539, 9.859], [0.076, 9.452, 10.606], [7.173, 6.886, 8.644], [7.883, 3.634, 3.245], [9.584, 2.915, 0.575], [8.034, 0.284, 9.102]], "Sn": [[3.326, 5.932, 1.872], [1.469, 7.581, 8.073], [4.017, 1.533, 4.442], [2.342, 4.976, 9.396], [3.85, 1.76, 8.671], [3.409, 6.732, 4.915], [9.84, 9.598, 1.477], [5.393, 7.312, 7.929], [8.236, 5.804, 5.138], [8.576, 2.092, 9.836], [0.961, 1.257, 3.519], [9.882, 10.088, 8.83], [3.475, 8.269, 10.512], [10.456, 4.325, 7.297], [7.818, 8.851, 5.376], [5.862, 0.054, 6.523], [5.659, 3.457, 10.673], [1.357, 0.148, 10.848], [0.741, 3.417, 0.768], [4.146, 0.659, 1.391], [5.213, 3.913, 6.253], [7.052, 10.686, 2.616], [6.043, 4.576, 3.134], [7.005, 9.57, 10.368]]}}, "run_times": ["r²SCAN response to a field in our DFT code, 4 runs (99 to 102 atoms): 26 to 41 s each on one H100."]}